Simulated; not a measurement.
{"material": "amorphous In₅₅Ga₁₇Zn₁₇Si₁₁ oxide", "family": "amorphous oxide semiconductors", "design": {"base": "In", "second": "Ga", "second_percent": 17, "third": "Zn", "third_percent": 17, "fourth": "Si", "fourth_percent": 11}, "nominal_atomic_percent": {"Ga": 6.88, "In": 22.27, "O": 59.51, "Si": 4.45, "Zn": 6.88}, "method": "One cell of this glass, which learned potentials quenched from the melt and DFT then relaxed. One cell's values scatter about the glass's. Springs kept the hot anions from pairing. So fast a quench leaves more disorder than a real glass has, and the composition may really crystallise or unmix. VASP then calculated the cells in r²SCAN+rVV10 at one k-point, without spin. A cell counts as relaxed if no force is over 0.15 eV/Å. A learned potential proposes how the ions follow a strain or a field, and directions in which it slides are pinned. That can leave one cell's modulus a fifth too high. The moduli are Voigt's averages, an upper bound. Neighbours are counted within 1.32 times the cation's usual distance to its three nearest anions, and their means are over the cations. The mean bond length averages each kind of bond's median. The formation energy is from the elements' crystals and molecules, whose runs had their own cutoff and k-meshes, with no correction. The electrons' responses are plain r²SCAN's. ε∞ is from our DFT code, by perturbation theory on a 3×3×3 mesh, with the cells as VASP had relaxed them. The ions' part of κ is VASP's, with Born charges from a finite field at one k-point. The spectrum is VASP's, of independent electrons on a 3×3×3 mesh, with the empty bands raised by HSE06's shift. Tauc's line is fitted where α is 30,000 to 200,000 per cm, and no gap is given where it ends well below the cells' lowest transitions. The index is at 633 nm, from our DFT code's ε∞, with that spectrum's dispersion.", "check_against_measurements": {"summary": "Against measurements on dense films and bulk glasses of oxides and oxynitrides, this method's mean error, and its root-mean-square error in a change, were: density 1% low and 5% (45 cases); Young's modulus 18% low and 21% (29 cases); index 1% high and 3% (34 cases); dielectric constant κ 3% low and 37% (76 cases); Tauc gap 13% low and 23% (31 cases, and 1 with no value). Over amorphous materials of all sorts, they were 1% high and 2% for 50 bond lengths, and 1% high and 13% for 53 coordination numbers. No formation energy or thermal conductivity was compared. Those cases had ε∞ from VASP's finite field at one k-point, so the index and κ with our DFT code's ε∞ haven't been compared with measurements.", "properties": {"density": {"bar": "met", "least_change_taken_as_resolved": "12%"}, "Young's modulus": {"bar": "missed, with an error in a change of 21% (23% among films), against a bar of 11% and 64% for predicting no change", "least_change_taken_as_resolved": "26%"}, "refractive index": {"bar": "missed, with an error in a change of 4.1% among films, against a bar of 3.5% and 19% for predicting no change", "least_change_taken_as_resolved": "7%"}, "dielectric constant κ": {"bar": "missed, with an error in a change of 37% (45% among films), against a bar of 15% and 90% for predicting no change", "least_change_taken_as_resolved": "57%"}, "mean bond length": {"bar": "missed, with an error in a change of 2.7% among films, against a bar of 2% and 22% for predicting no change", "least_change_taken_as_resolved": "4%"}, "mean coordination number": {"bar": "missed, with an error in a change of 13% (15% among films), against a bar of 10% and 69% for predicting no change", "least_change_taken_as_resolved": "17%"}}}, "atoms_in_the_cell": {"Ga": 7, "In": 23, "O": 60, "Si": 4, "Zn": 7}, "density_g_per_cm3": 5.881, "youngs_modulus_gpa": 97.48, "mean_coordination": 5.0, "mean_bond_length_angstrom": 2.05, "formation_energy_ev_per_atom": -1.906, "static_dielectric_constant": 13.238, "refractive_index": 2.039, "bulk_modulus_gpa": 88.869, "shear_modulus_gpa": 37.003, "electronic_dielectric_constant": 3.965, "hse06_gap_between_levels_at_gamma_ev": 2.524, "failures": [], "structure_from_the_learned_potential": {"cubic_cell_side_angstrom": 10.977, "positions_angstrom": {"Ga": [[7.645, 9.774, 4.39], [5.609, 7.935, 5.143], [1.314, 2.06, 5.256], [2.892, 8.881, 1.976], [1.373, 10.022, 6.995], [8.54, 8.503, 10.02], [2.336, 2.826, 8.071]], "In": [[2.578, 3.238, 2.501], [0.77, 8.043, 10.332], [6.546, 0.407, 6.882], [3.438, 10.842, 4.492], [3.24, 5.658, 5.683], [3.598, 0.235, 8.933], [10.169, 9.083, 1.74], [5.418, 5.149, 2.703], [8.362, 3.279, 10.474], [10.749, 4.682, 5.034], [6.656, 2.494, 2.155], [4.443, 2.812, 5.205], [1.039, 6.174, 2.389], [8.955, 5.829, 1.415], [3.457, 6.004, 0.187], [6.317, 6.033, 10.168], [7.06, 0.35, 10.072], [0.602, 3.424, 10.786], [8.691, 2.171, 5.266], [6.826, 4.689, 5.55], [5.835, 3.514, 8.29], [10.276, 1.097, 8.137], [6.482, 8.483, 1.694]], "O": [[8.361, 10.264, 2.656], [1.715, 0.253, 5.64], [6.031, 9.073, 3.691], [8.225, 0.408, 8.341], [3.141, 10.936, 2.331], [7.582, 4.731, 8.896], [8.742, 8.509, 5.194], [2.67, 8.912, 3.936], [1.609, 1.194, 8.506], [8.373, 7.682, 2.249], [6.475, 2.4, 10.047], [10.741, 5.178, 6.995], [10.795, 7.097, 1.002], [9.871, 4.254, 0.523], [0.155, 8.351, 3.491], [5.501, 6.603, 1.137], [8.587, 1.946, 3.144], [4.976, 4.484, 6.55], [1.533, 6.451, 4.515], [0.979, 8.485, 6.059], [10.085, 2.447, 9.627], [10.58, 2.061, 6.202], [0.79, 3.302, 3.923], [10.118, 5.694, 3.297], [10.503, 0.296, 1.912], [4.126, 7.484, 6.065], [4.592, 3.381, 1.633], [8.025, 0.249, 5.413], [8.351, 8.036, 8.232], [1.422, 4.211, 8.964], [8.258, 6.731, 10.55], [8.192, 1.285, 0.768], [10.69, 10.1, 7.744], [2.781, 9.542, 8.066], [5.329, 7.325, 8.904], [4.588, 9.351, 1.174], [4.191, 0.732, 10.922], [1.898, 4.751, 1.08], [7.172, 9.394, 10.868], [2.951, 1.89, 4.047], [5.752, 0.638, 2.099], [6.279, 6.334, 4.369], [6.897, 2.581, 6.665], [5.611, 10.602, 8.632], [4.776, 0.798, 5.759], [2.249, 6.143, 7.455], [10.943, 6.493, 9.062], [6.132, 3.421, 3.982], [3.679, 4.636, 3.913], [6.391, 9.216, 6.252], [8.741, 4.237, 5.25], [4.69, 4.687, 10.014], [2.621, 7.36, 9.908], [10.064, 9.303, 10.564], [7.256, 4.387, 1.346], [2.416, 3.273, 6.299], [2.887, 7.063, 1.944], [1.437, 9.439, 0.945], [4.032, 2.374, 8.694], [1.812, 2.123, 0.83]], "Si": [[8.963, 0.734, 2.129], [0.893, 5.554, 8.088], [1.351, 8.115, 4.572], [4.482, 0.015, 1.37]], "Zn": [[9.036, 6.092, 8.645], [9.374, 9.053, 6.887], [4.526, 2.785, 10.757], [9.345, 7.292, 3.982], [3.518, 7.649, 8.125], [1.338, 0.371, 1.175], [6.303, 8.646, 8.059]]}}, "structure_relaxed_by_dft": {"cubic_cell_side_angstrom": 10.957, "positions_angstrom": {"Ga": [[7.63, 9.767, 4.374], [5.582, 7.945, 5.134], [1.317, 2.055, 5.234], [2.89, 8.851, 1.977], [1.364, 10.005, 6.993], [8.533, 8.477, 9.987], [2.321, 2.818, 8.05]], "In": [[2.581, 3.227, 2.5], [0.778, 8.061, 10.291], [6.533, 0.394, 6.878], [3.441, 10.815, 4.477], [3.221, 5.637, 5.678], [3.593, 0.228, 8.908], [10.154, 9.075, 1.735], [5.385, 5.159, 2.704], [8.349, 3.269, 10.45], [10.734, 4.676, 5.034], [6.646, 2.511, 2.143], [4.467, 2.802, 5.212], [1.036, 6.149, 2.388], [8.954, 5.818, 1.403], [3.447, 5.983, 0.184], [6.321, 5.986, 10.175], [7.034, 0.346, 10.066], [0.604, 3.414, 10.771], [8.651, 2.186, 5.266], [6.815, 4.729, 5.547], [5.81, 3.511, 8.281], [10.245, 1.096, 8.118], [6.469, 8.463, 1.687]], "O": [[8.365, 10.256, 2.65], [1.71, 0.24, 5.614], [5.995, 9.086, 3.673], [8.205, 0.414, 8.334], [3.14, 10.913, 2.325], [7.571, 4.708, 8.86], [8.71, 8.487, 5.186], [2.67, 8.882, 3.943], [1.592, 1.174, 8.466], [8.357, 7.67, 2.239], [6.455, 2.391, 10.03], [10.704, 5.166, 7.005], [10.792, 7.09, 0.992], [9.858, 4.205, 0.573], [0.151, 8.343, 3.481], [5.484, 6.593, 1.134], [8.565, 1.961, 3.146], [4.967, 4.498, 6.538], [1.505, 6.428, 4.524], [0.944, 8.465, 6.059], [10.071, 2.48, 9.576], [10.559, 2.056, 6.177], [0.787, 3.299, 3.893], [10.088, 5.674, 3.291], [10.507, 0.319, 1.916], [4.101, 7.472, 6.059], [4.588, 3.376, 1.638], [8.021, 0.256, 5.41], [8.337, 8.0, 8.196], [1.435, 4.21, 8.961], [8.261, 6.701, 10.523], [8.189, 1.292, 0.761], [10.663, 10.073, 7.763], [2.761, 9.508, 8.082], [5.335, 7.267, 8.891], [4.582, 9.327, 1.157], [4.195, 0.724, 10.89], [1.892, 4.731, 1.075], [7.164, 9.373, 10.848], [2.975, 1.888, 4.043], [5.758, 0.639, 2.082], [6.262, 6.35, 4.35], [6.842, 2.567, 6.643], [5.597, 10.564, 8.628], [4.765, 0.78, 5.76], [2.242, 6.136, 7.444], [10.931, 6.487, 9.067], [6.136, 3.44, 3.977], [3.664, 4.638, 3.897], [6.373, 9.208, 6.252], [8.725, 4.249, 5.282], [4.67, 4.663, 9.986], [2.62, 7.344, 9.901], [10.046, 9.303, 10.545], [7.229, 4.398, 1.295], [2.411, 3.289, 6.277], [2.898, 7.025, 1.96], [1.44, 9.424, 0.938], [4.025, 2.353, 8.654], [1.855, 2.12, 0.797]], "Si": [[8.962, 0.754, 2.127], [0.893, 5.547, 8.088], [1.338, 8.096, 4.573], [4.481, 0.011, 1.362]], "Zn": [[9.029, 6.061, 8.595], [9.359, 9.045, 6.866], [4.495, 2.771, 10.742], [9.318, 7.278, 3.972], [3.526, 7.627, 8.123], [1.354, 0.377, 1.167], [6.288, 8.62, 8.065]]}}, "run_times": ["r²SCAN response to a field in our DFT code, 4 runs (101 to 104 atoms): 29 to 35 s each on one H100."]}